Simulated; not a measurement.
{"formula": "YPd6Ge", "space_group": "P4/mmm", "property": "Bader charges", "method": {"name": "r²SCAN, with Bader's analysis of the density", "program": "our DFT code", "known_error": "In our tests on over 100 crystals, our DFT code's and VASP's mean charges of an element differed by 0.01 e in the median, and by about 0.3 e at most, in perchlorates, where our DFT code's match a calculation with all the electrons."}, "notes": ["Sites are numbered by element in the order of the structure's list, and are given only where an element's atoms differ by 0.05 e or more.", "A Bader charge is not an oxidation state: in a salt it's usually smaller, and in an alloy it also counts how the atoms share the space.", "Our own script averages the atoms' charges, and gives any maximum of the density on a bond between two like atoms of a non-metal or metalloid to those atoms.", "Electrons between the atoms, as in an electride, count as an atom's unless the density has a maximum there."], "structure": {"cell": {"a": 4.049, "c": 7.806}, "sites": [["Y", "1a", 0, 0, 0], ["Pd", "1c", 0.5, 0.5, 0], ["Pd", "1d", 0.5, 0.5, 0.5], ["Pd", "4i", 0, 0.5, 0.2689], ["Ge", "1b", 0, 0, 0.5]], "relaxed_in": "r²SCAN", "starting_structure": "a calculated one from the Alexandria database"}, "values": {"mean_charges_e": {"Y": 1.74, "Pd": -0.37, "Ge": 0.5}, "charges_of_unlike_sites_e": {"Pd1": -0.59, "Pd2": -0.15, "Pd3": -0.38}, "mean_basin_volumes_Å3": {"Y": 13.1, "Pd": 16.9, "Ge": 13.6}}, "ground_state": {"method": "r²SCAN", "program": "our DFT code", "energy_above_hull_meV_per_atom": 60, "magnetic_order": "none"}, "run_times": {"this_property": ["Our DFT code, r²SCAN single point with Bader charges (8 atoms, 720 k-points): 21 s on 4 vCPUs (AMD EPYC)."]}}